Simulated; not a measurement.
{"formula": "Ta4GaGeC2", "space_group": "P-6m2", "property": "plasma frequency and Fermi velocity", "method": {"name": "r²SCAN", "program": "The DFT code and BoltzTraP2 26.3.1", "known_error": "In our tests on 28 metals, its plasma frequencies missed the measured ones by 13% in the median and were mostly too high, most of all in the magnets Fe and FeSn, at 1.7 and 2.6 times the measured."}, "notes": ["BoltzTraP2 interpolated the bands from 144 irreducible k-points. The sums over the Fermi surface are at 300 K, without spin–orbit coupling. The plasma frequency is Drude's, unscreened. All electrons are taken to have one mean free path λ, which isn't calculated. Correlations that make electrons heavier are left out."], "structure": {"cell": {"a": 3.187, "c": 12.879}, "sites": [["Ta", "2g", 0, 0, 0.3476], ["Ta", "2h", "1/3", "2/3", 0.1634], ["Ga", "1a", 0, 0, 0], ["Ge", "1d", "1/3", "2/3", 0.5], ["C", "2i", "2/3", "1/3", 0.255]], "relaxed_in": "r²SCAN", "starting_structure": "a calculated one from the Open Quantum Materials Database"}, "values": {"plasma_frequency_eV": 4.56, "rms_fermi_velocity_1e5_m_per_s": 5.9, "resistivity_times_mean_free_path_1e-16_ohm_m2": 14.9, "lowest_plasma_frequency_eV": 2.83, "highest_plasma_frequency_eV": 5.22, "resistivity_times_mean_free_path_along_best_axis_1e-16_ohm_m2": 11.5, "resistivity_times_mean_free_path_along_worst_axis_1e-16_ohm_m2": 35.6}, "ground_state": {"method": "r²SCAN", "program": "dft", "energy_above_hull_meV_per_atom": 23, "magnetic_order": "none"}, "notes_on_the_results": {"notes": ["The plasma frequency is 5.22 eV in the ab plane and 2.83 along c, with a root mean square of 4.56. On their own k-mesh, these sums have 0.32 states per eV and atom at the Fermi level.", "The resistivity times λ is 11.5 × 10⁻¹⁶ Ω m² in the ab plane and 35.6 along c, with a harmonic mean of 14.9."]}, "run_times": {"this_property": ["r²SCAN single point with band energies, 2 runs (8 atoms, 432 k-points): 17 s (bands at 81 k-points) and 22 s (bands at 144 k-points) on 4 vCPUs (AMD EPYC).", "r²SCAN single point with band energies (8 atoms, 432 k-points, bands at 320 k-points): 14 s on 16 vCPUs (AMD EPYC).", "BoltzTraP2, band interpolation and Boltzmann transport, 2 runs (8 atoms, 5 bands): 6 s (81 irreducible k-points) and 6 s (144 irreducible k-points) on 4 vCPUs (AMD EPYC).", "Together these used 7.1 vCPU-minutes."]}}